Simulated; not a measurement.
{"conductor": "TaSi2 (C40)", "space_group": "P6_222 (180)", "shape": "a free-standing wire along [2-1-10]", "atoms_in_the_bare_cut's_repeat": "Ta3Si6", "nominal_diameter_nm_at_r²SCAN's_lattice": 0.59, "series": ["The wires of TaSi2 (C40) along [2-1-10]"], "about": "The ballistic conductance counts the channels that are open along the current, with the atoms at rest. It's the most that this perfect periodic structure could pass, with ideal contacts, and isn't a resistivity: a real line conducts far less once it's longer than a mean free path, and roughness can scatter its surface's states most.", "method": "Plane-wave PAW DFT in VASP, in r²SCAN, PBEsol, RPBE and PBEsol+SOC, at 450 eV, with the datasets Si and Ta_pv, about 11 Å of vacuum and no dipole correction. The structure is r²SCAN's, and in PBEsol and RPBE it's scaled evenly to that method's own bulk volume, without being relaxed again. PBEsol+SOC adds spin–orbit coupling to PBEsol's converged potential, without further self-consistency. The self-consistent run, which gives the work function, has a Gaussian smearing of 0.06 eV, and k-points that span 60 Å or more. In its fixed potential we took the bands and their slopes at 70 k-points in r²SCAN, on a mesh that is 9 times as fine near the Fermi level. Our own script then continued each level linearly across its cell of that mesh, found the chemical potential at 300 K, and averaged the number of open channels over the electrons' energies. The bulk's values are calculated likewise, along the same direction. The nominal diameter and cross-section are those of a cylinder that holds the conductor's atoms at the bulk's mean volume for an atom. The excess energy is at 0 K, over as much of the bulk crystal as its atoms make. 1 fΩ m² is 10⁻¹⁵ Ω m², and one quantum is 77.5 µS.", "structure_found_by": "Of the round cuts of about this diameter through the crystal, we took the one that breaks the fewest bonds for its girth and keeps near the formula, by a count of bonds and not by DFT. It keeps r²SCAN's bulk lattice along its axis, in the shortest repeat. PBEsol relaxed all its atoms, both as cut and from a shaken start with no symmetry. The shaken one ended no lower, to within 5 meV, so r²SCAN then relaxed the other. Longer repeats and other packings weren't searched, so it needn't be the lowest form, and a real wire might reconstruct or break up. r²SCAN's relaxation has 0.1 eV of smearing, and k-points that span 80 Å or more. With those it also tried a start with parallel moments and one with mixed signs. No moment of 0.1 μB stayed that lowers the cell by 3 meV, so the final runs start with no spin. r²SCAN was also searched again with its final run's settings, from parallel and mixed moments, and the lowest settled state is taken if it's over 3 meV lower, in that method alone and with no further relaxation.", "tests": "Our sums gave free electrons' exact conductance within 1% in one, two and three dimensions, but they can miscount at a node or a small gap, usually upwards, unless the mesh there is very fine. Several metals' bulk conductances are within about 1% of those that a second code, our DFT code, gave by another method, and CoSi's and CuAl2's within 3%. A finer mesh moved most tested bulks' by at most about 1%. In six wires, of Cu, Ru, Mo, NiAl, CoSi and NbAs, a cutoff of 600 eV, 5 Å more vacuum or denser k-points in the self-consistent run moved r²SCAN's conductance by at most 1.3%, its excess energy by 0.2% and its work function by 0.09 eV (2%). Two other settings matter more. ", "lab_check": "The conductance hasn't been checked against measurements. The work functions missed our check, on 24 clean faces of ten elements, in films of 1.5 nm or more, against Derry, Kern and Worth's recommended values (as arXiv:1902.07811 quotes them). On average r²SCAN's were 0.28 eV (5.9%) off, PBEsol's 0.20 eV (4.2%) and RPBE's 0.41 eV (8.7%), mostly too low, where our mark was 5%. Their changes between faces were 38 to 43% off, against a mark of 35%, though about 89% had the right sign.", "doubts": ["Some of these results are doubtful; see the notes after them."], "results": {"r²SCAN": {"ballistic_conductance_along": {"[2-1-10]": {"in_quanta_of_2e2_over_h": 1.04, "per_area_of_the_cross_section_per_fOhm_m2": 0.297, "the_bulk's_per_fOhm_m2": 0.373, "over_the_bulk's": 0.797, "quanta_with_the_chemical_potential_shifted_by_eV": {"-0.2": 2.67, "-0.1": 1.72, "+0.1": 1.0, "+0.2": 1.05}, "conductivity_over_the_bulk's_if_all_states_had_one_lifetime": 1.09}}, "density_of_states_at_the_chemical_potential_per_eV_and_atom_of_the_conductor": 0.156, "the_bulk's_density_of_states": 0.301, "work_function_eV": 4.39, "excess_energy_eV_per_atom": 1.306, "excess_energy_per_nominal_surface_J_m2": 2.13}, "PBEsol": {"lengths_scaled_by": 0.9975, "ballistic_conductance_along": {"[2-1-10]": {"in_quanta_of_2e2_over_h": 1.01, "per_area_of_the_cross_section_per_fOhm_m2": 0.29, "the_bulk's_per_fOhm_m2": 0.374, "over_the_bulk's": 0.776, "quanta_with_the_chemical_potential_shifted_by_eV": {"-0.2": 2.99, "-0.1": 1.43, "+0.1": 1.01, "+0.2": 1.4}, "conductivity_over_the_bulk's_if_all_states_had_one_lifetime": 1.0}}, "density_of_states_at_the_chemical_potential_per_eV_and_atom_of_the_conductor": 0.153, "the_bulk's_density_of_states": 0.326, "work_function_eV": 4.4, "excess_energy_eV_per_atom": 1.435, "excess_energy_per_nominal_surface_J_m2": 2.35}, "RPBE": {"lengths_scaled_by": 1.0097, "ballistic_conductance_along": {"[2-1-10]": {"in_quanta_of_2e2_over_h": 1.02, "per_area_of_the_cross_section_per_fOhm_m2": 0.285, "the_bulk's_per_fOhm_m2": 0.37, "over_the_bulk's": 0.77, "quanta_with_the_chemical_potential_shifted_by_eV": {"-0.2": 2.81, "-0.1": 1.48, "+0.1": 1.01, "+0.2": 1.32}, "conductivity_over_the_bulk's_if_all_states_had_one_lifetime": 1.03}}, "density_of_states_at_the_chemical_potential_per_eV_and_atom_of_the_conductor": 0.157, "the_bulk's_density_of_states": 0.338, "work_function_eV": 4.25, "excess_energy_eV_per_atom": 1.16, "excess_energy_per_nominal_surface_J_m2": 1.86}, "PBEsol+SOC": {"lengths_scaled_by": 0.9975, "ballistic_conductance_along": {"[2-1-10]": {"in_quanta_of_2e2_over_h": 1.03, "per_area_of_the_cross_section_per_fOhm_m2": 0.296, "the_bulk's_per_fOhm_m2": 0.372, "over_the_bulk's": 0.795, "quanta_with_the_chemical_potential_shifted_by_eV": {"-0.2": 2.83, "-0.1": 1.63, "+0.1": 1.03, "+0.2": 1.71}, "conductivity_over_the_bulk's_if_all_states_had_one_lifetime": 1.01}}, "density_of_states_at_the_chemical_potential_per_eV_and_atom_of_the_conductor": 0.163, "the_bulk's_density_of_states": 0.339}}, "agreement_on_the_conductance_per_area": {"[2-1-10]": {"range_across_methods_as_percent_of_their_mean": 4, "it_is": "below the bulk's in every method"}}, "inside_the_wire": {"about": "In r²SCAN. The shares of the conductance along [2-1-10] weigh each state by its projections on the atoms' spheres, which favour d orbitals.", "a_bond_joins_atoms_of_the_ideal_cut_within_A": 3.13, "percent_of_the_bulk's_bonds_lost": 40, "mean_change_in_a_bond's_length_percent": 1.8, "widest_distance_across_between_nuclei_A": 5.5, "percent_of_atoms_that_lost_a_bond": 100, "percent_of_the_conductance_on_those": 100}, "structure_in_r²SCAN": {"repeat_A": [[4.7827, 0.0, 0.0]], "currents'_directions": {"[2-1-10]": [1.0, 0.0, 0.0]}, "atoms_A": [["Si", 1.519, 4.41, 6.266], ["Si", 0.222, 3.998, 8.672], ["Ta", 2.616, 3.903, 8.666], ["Si", 3.873, 3.331, 6.318], ["Ta", 3.796, 5.821, 6.92], ["Si", -0.877, 1.665, 8.068], ["Si", 1.406, 6.171, 8.085], ["Ta", 1.544, 2.076, 7.148], ["Si", 1.506, 6.65, 5.718]]}, "notes_on_the_results": {"doubts": ["An atom moved by 1.1 Å from the ideal cut, so this has partly rebuilt itself, and may no longer have the named faces or the crystal's packing.", "In r²SCAN and PBEsol+SOC the conductance changes by over half within 0.1 eV of the chemical potential, so a small error in the levels would move it much."]}, "run_times": ["r²SCAN relaxation of a bulk crystal, in VASP, 2 runs (9 atoms): 101 to 241 s each on 16 vCPUs (AMD EPYC).", "r²SCAN bands of a bulk crystal, in VASP (9 atoms): 383 s on 32 vCPUs (Intel Xeon).", "PBEsol relaxation of a bulk crystal, in VASP, 2 runs (9 atoms): 39 to 92 s each on 16 vCPUs (AMD EPYC).", "PBEsol bands of a bulk crystal, in VASP (9 atoms): 187 s on 32 vCPUs (AMD EPYC).", "RPBE relaxation of a bulk crystal, in VASP, 2 runs (9 atoms): 45 to 143 s each on 16 vCPUs (AMD EPYC, Intel Xeon).", "RPBE bands of a bulk crystal, in VASP (9 atoms): 181 s on 32 vCPUs (AMD EPYC).", "PBEsol bands with spin–orbit coupling of a bulk crystal, in VASP (9 atoms): 596 s on 32 vCPUs (AMD EPYC).", "PBEsol relaxation of a wire, in VASP, which ended unfinished, 2 runs (9 atoms): 352 to 361 s each on 16 vCPUs (AMD EPYC).", "PBEsol relaxation of a wire, in VASP, 2 runs (9 atoms): 294 to 382 s each on 16 vCPUs (Intel Xeon).", "r²SCAN relaxation of a wire, in VASP (9 atoms): 283 s on 16 vCPUs (AMD EPYC).", "r²SCAN single point of a wire, in VASP, 4 runs (9 atoms): 227 to 486 s each on 16 vCPUs (AMD EPYC, Intel Xeon).", "r²SCAN bands of a wire, in VASP (9 atoms): 788 s on 16 vCPUs (Intel Xeon).", "r²SCAN single point of a bulk crystal, in VASP (9 atoms): 495 s on 16 vCPUs (AMD EPYC).", "PBEsol bands of a wire, in VASP (9 atoms): 288 s on 16 vCPUs (AMD EPYC).", "PBEsol single point of a bulk crystal, in VASP (9 atoms): 226 s on 16 vCPUs (AMD EPYC).", "RPBE bands of a wire, in VASP (9 atoms): 295 s on 16 vCPUs (AMD EPYC).", "RPBE single point of a bulk crystal, in VASP (9 atoms): 144 s on 16 vCPUs (Intel Xeon).", "PBEsol bands with spin–orbit coupling of a wire, in VASP (9 atoms): 1,254 s on 16 vCPUs (AMD EPYC)."]}